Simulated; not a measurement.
{"formula": "Y4AgBiS8", "space_group": "R3m", "property": "lattice thermal conductivity", "of": {"temperature_K": 300}, "method": {"name": "the phonons' Boltzmann equation with three-phonon, four-phonon and isotope scattering, and wave-like tunnelling between branches, on forces from r²SCAN+rVV10", "program": "The DFT code, phono3py 4.13 and FourPhonon 1.3, with our own scripts for the force constants", "known_error": "In our test of r²SCAN near 300 K on 44 crystals that are bonded in three dimensions, it lay typically 13% above single crystals' measured values and 50% above polycrystals', and one in ten was off by a factor of 2."}, "notes": ["The crystal is taken as perfectly ordered, and any mixing of its elements on one kind of site, as in a solid solution, would usually lower the conductivity, and greatly if their masses differ widely.", "The conductivity is a mean over directions, for the perfect lattice as it is at 0 K, whether or not that survives to this temperature.", "The force constants were fitted to the forces in 100 randomly displaced supercells, with Born charges found by perturbation theory with r²SCAN.", "The strongest bonds set the cubic forces' share, which says little of a loosely held atom.", "The carriers' medians are weighted by the heat that each mode carries, and that of the free path needn't be the product of the other two. These medians follow whichever modes still carry the heat, so more scattering can raise them.", "Branches are counted from the lowest at each wavevector.", "The phonons' mesh has 729 wavevectors, and a listed mode's share of the heat is that of all its equivalent wavevectors together. The modes nearest Γ also stand for the longer waves that the mesh misses, so their shares, and those of the lowest frequencies, depend on the mesh.", "Tunnelling between branches is in the conductivity, and is left out of the shares of the heat and of the medians.", "An element's sites are numbered in the order in which the structure lists them.", "Wavevectors q are in the reciprocal axes of the conventional cell.", "The vibrations are calculated without spin–orbit coupling, which can shift them with such heavy atoms.", "The remaining notes are on the crystal's structure and ground state.", "r²SCAN+rVV10 puts Cu's and Ag's filled d levels too high, so such a compound's gap is typically 0.6 to 1.1 eV too narrow, and can close.", "With spin–orbit coupling a gap in r²SCAN+rVV10 is usually too narrow, so it needn't be nearer the real one than the gap without."], "structure": {"cell": {"a": 7.982, "c": 19.795}, "sites": [["Ag", "3a", 0, 0, 0], ["Y", "3a", 0, 0, 0.2557], ["Y", "9b", 0.1708, 0.8292, 0.4626], ["Bi", "3a", 0, 0, 0.6383], ["S", "3a", 0, 0, 0.3885], ["S", "3a", 0, 0, 0.871], ["S", "9b", 0.1599, 0.8401, 0.7172], ["S", "9b", 0.1748, 0.8252, 0.2074]], "relaxed_in": "r²SCAN+rVV10", "starting_structure": "a calculated one from the Alexandria database"}, "values": {"conductivity_W_per_m_K": 1.7, "conductivity_by_axis_W_per_m_K": {"a": 1.7, "b": 1.7, "c": 1.7}, "isotopically_pure_conductivity_W_per_m_K": 1.7, "conductivity_in_100_nm_grains_W_per_m_K": 1.1, "frequency_below_which_heat_is_carried_in_100_nm_grains_cm-1": {"50%": 35, "90%": 148}, "percent_of_heat_by_the_lowest_three_branches_in_100_nm_grains": 65, "lattice_thermal_diffusivity_mm2_per_s": 1.2, "isochoric_heat_capacity_MJ_per_m3_K": 1.48, "heat_carriers": {"median_free_path_nm": 55, "median_speed_km_per_s": 1.8, "median_lifetime_ps": 20, "percent_of_heat_capacity_that_carries_half_the_heat": 0.46}, "frequency_below_which_heat_is_carried_cm-1": {"50%": 28, "90%": 112}, "percent_of_heat_by_frequency_cm-1": {"0 to 20": 25, "20 to 40": 48, "40 to 60": 8, "60 to 80": 3, "80 to 100": 4, "100 to 120": 3, "120 to 140": 1, "140 to 160": 3, "160 to 180": 1, "over 180": 4}, "percent_of_heat_by_branch": {"1": 24, "2": 35, "3": 18, "4": 2, "5": 2, "6": 1, "7 to 42": 19}, "modes_that_carry_the_most_heat": [{"branch": 3, "at": "q = (1/9, 0, 0)", "equivalent_wavevectors": 6, "frequency_cm-1": 24, "speed_km_per_s": 4.2, "lifetime_ps": 36, "percent_of_heat": 6.8}, {"branch": 2, "at": "q = (1/9, 0, 0)", "equivalent_wavevectors": 6, "frequency_cm-1": 11, "speed_km_per_s": 2.1, "lifetime_ps": 130, "percent_of_heat": 5.9}, {"branch": 2, "at": "q = (1/9, 0, 1/3)", "equivalent_wavevectors": 6, "frequency_cm-1": 18, "speed_km_per_s": 2.2, "lifetime_ps": 89, "percent_of_heat": 4.3}, {"branch": 2, "at": "q = (0, 1/9, 1/3)", "equivalent_wavevectors": 6, "frequency_cm-1": 17, "speed_km_per_s": 2.1, "lifetime_ps": 81, "percent_of_heat": 3.5}, {"branch": 1, "at": "q = (1/9, 0, 0)", "equivalent_wavevectors": 6, "frequency_cm-1": 9, "speed_km_per_s": 1.8, "lifetime_ps": 92, "percent_of_heat": 3.2}, {"branch": 1, "at": "q = (0, 1/9, 1/3)", "equivalent_wavevectors": 6, "frequency_cm-1": 17, "speed_km_per_s": 2.0, "lifetime_ps": 76, "percent_of_heat": 3.1}, {"branch": 3, "at": "q = (0, 0, 1/3)", "equivalent_wavevectors": 2, "frequency_cm-1": 27, "speed_km_per_s": 4.7, "lifetime_ps": 31, "percent_of_heat": 2.9}, {"branch": 3, "at": "q = (1/9, 0, 1/3)", "equivalent_wavevectors": 6, "frequency_cm-1": 35, "speed_km_per_s": 4.2, "lifetime_ps": 16, "percent_of_heat": 2.8}], "heat_capacity_weighted_anharmonic_linewidth_percent_of_frequency": 2.5, "cubic_forces_at_classical_thermal_displacements_percent_of_harmonic": 20, "four_phonon_percent_of_heat_carrying_phonons_scattering": 11, "tunnelling_percent_of_conductivity": 10}, "ground_state": {"method": "r²SCAN+rVV10", "program": "dft", "energy_above_hull_meV_per_atom": 63, "magnetic_order": "none"}, "notes_on_the_results": {"notes": ["The conductivity would be 12% higher without four-phonon scattering, and unchanged in the relaxation-time approximation.", "Our own correction for the longest sound waves, which phono3py's mesh samples poorly, gives 14% of the conductivity.", "The grains' walls are taken to scatter every phonon. The conductivity in grains includes 0.17 W/(m K) of tunnelling, which was calculated again with the walls' scattering added to the modes' widths.", "Tunnelling isn't calculated again for the mean values without four-phonon scattering and with one isotope of each element, but is held at 0.17 W/(m K).", "By the fitted force constants, the lowest optical mode at Γ is 47 cm⁻¹, with 46% of its kinetic energy on Bi, 35% on Y (35% on Y2) and 18% on S; and the lowest mode of the waves that double the cell, at q = (1/2, 0, 1/2), is 33 cm⁻¹, moving the atoms mostly perpendicular to c, with 44% of its kinetic energy on Bi, 21% on Y (17% on Y2), 21% on S and 14% on Ag. Under 40 cm⁻¹ the fit can be off by tens of cm⁻¹, and can hide a weak instability. A mode can be low because its atoms are heavy, so these shares needn't show which atom is held most loosely.", "A separate calculation of its harmonic spectrum, by frozen waves, found no imaginary mode at its own wavevectors."]}, "run_times": {"this_property": ["Drawing of randomly displaced supercells: 2 s on 4 vCPUs (AMD EPYC).", "r²SCAN+rVV10 single point, 104 runs: from 7 s (42 atoms, 4 k-points) to 35 s (70 atoms, 12 k-points) on 16 vCPUs, summing to 25 min.", "r²SCAN DFPT permittivity and Born charges with their ground state (14 atoms, 50 k-points, further k-points of its own for the field's response): 22 s on 16 vCPUs (AMD EPYC).", "phono3py and FourPhonon, phonon Boltzmann transport with three-phonon scattering and randomly sampled four-phonon processes, after a fit of force constants to given forces (14 atoms, 729 three-phonon q-points): 5.5 min on 16 vCPUs (AMD EPYC).", "Together these used 8.2 vCPU-hours."]}}